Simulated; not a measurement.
{"material": "amorphous Ga₀.₆Ge₀.₄O₁.₇ on 4H-SiC", "family": "amorphous insulators on GaN and silicon carbide", "design": {"channel": "4H-SiC", "host": "Ga", "guest": "Ge", "share": 0.4, "nitrogen": 0}, "what": "band alignment of amorphous Ga₀.₆Ge₀.₄O₁.₇ on 4H-SiC(0001)", "method": "The line-up is the mean of 10 stacks in r²SCAN, and the insulator's edges are the median of 6 vibrating cells in dielectric-dependent PBE0. All were quenched with the learned potential PET-MAD. The channel's edges are HSE06's, with spin–orbit coupling. The code is our DFT code, but for the channel's lattice and spin–orbit shift and the permittivity, which are VASP's. The interfaces are abrupt, with no interlayer. A stack has a gap if r²SCAN gives it over 0.3 eV at its one k-point. The others are averaged in, and the barriers are unsound if they are the majority. The optical permittivity is from r²SCAN in VASP.", "check_against_measurements": {"summary": "Barriers for holes were compared with 18 photoemission values from three groups, mostly of simple oxides on GaN. A change of insulator within one group's values was 0.63 eV off, against 1.03 eV for predicting no change, but among the metal oxides alone it was hardly better than predicting no change. Barriers for electrons failed the same check (1.6 eV off, no better than no change), and oxynitrides, the interface's own dipole and the other properties are unchecked.", "properties": {"barrier for holes": {"bar": "missed, with an error in a change of 0.63 eV, where 0.5 was allowed and predicting no change gives 1.03", "least_change_taken_as_resolved": "0.65 eV"}}, "failed": {"barrier for electrons": "an error in a change of 1.63 eV, against a bar of 0.50 and 1.60 for predicting no change"}}, "known_limit": "Against 12 measured cases on GaN and SiC, ten of this method's conduction edges were within about 0.8 eV, as often high as low. MgO's was about 3 eV too low, and that of an oxide of Al and Ti 1.5 eV too high. So a change in the barrier for electrons between insulators was no better than predicting none.", "caveats": ["By our own rule, a cell is partly crystallised if its cations' strongest Bragg peak is over half a perfect crystal's. Glassy ones have 0.15 to 0.4 of it, and some lie between.", "The hybrid's gaps of these glasses can miss those of real films by about 2 eV either way. Silica's is 9.9 eV against a measured 8.9 (Afanas'ev and Stesmans, 2000), and MgO's barriers on GaN are 2.3 eV for holes and 0.1 for electrons, against a measured 1.2 and 2.8 (Supardan and colleagues, 2019)."], "percent_of_stacks_with_a_gap": 90.0, "channel_gap_ev": 3.137, "values": {"electron_barrier_ev": -0.692, "hole_barrier_ev": 3.233, "insulator_gap_ev": 5.678, "density_g_cm3": 4.129, "optical_permittivity": 2.876}, "standard_errors_of_sampling": {"electron_barrier_ev": 0.155, "hole_barrier_ev": 0.168, "insulator_gap_ev": 0.07, "density_g_cm3": 0.045, "optical_permittivity": 0.018}, "partly_crystallised_but_counted_with_the_rest": {"stacks": "0 of 10", "cells_of_the_glass": "0 of 6"}, "definitions": "The barrier for holes is the channel's valence edge less the insulator's, and that for electrons is the insulator's conduction edge less the channel's. By our own rule, the glass's valence edge passes over one filled level for every 20 anions, which in oxides usually puts it 0.2 to 0.7 eV under the highest, and with nitrogen can put it further. Its conduction edge passes over up to as many empty levels that are spread over fewer than ten atoms.", "run_times": ["r²SCAN and HSE06 on the channel's crystal in our DFT code (8 atoms): 8 s on 16 vCPUs (Intel Xeon).", "melt, quench and vibrations of the glass with PET-MAD, 6 runs (116 atoms): 2,116 to 2,447 s each on 4 vCPUs (AMD EPYC).", "r²SCAN relaxation of the glass in our DFT code, 6 runs (116 atoms): 174 to 456 s each on 16 vCPUs (AMD EPYC, Intel Xeon).", "levels of the glass in our DFT code, once with HSE06 and twice with dielectric-dependent PBE0, 6 runs (116 atoms): 401 to 1,393 s each on 16 vCPUs (AMD EPYC).", "melt and quench of the insulator on the channel with PET-MAD, 10 runs (288 atoms): 1,016 to 2,213 s each on 16 vCPUs (AMD EPYC).", "r²SCAN relaxation of the stack in our DFT code, 10 runs (384 atoms): 258 to 813 s each on 16 vCPUs (Intel Xeon)."]}